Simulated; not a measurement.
{"formula": "Zr3TiO8", "space_group": "I-42m", "property": "point defect", "of": {"defect": "interstitial H"}, "method": {"name": "r²SCAN supercell at one k-point, searched from several starting structures in PBEsol, corrected for its size, and set against HSE06's band edges", "program": "VASP 6.6.1, with our DFT code for the band edges and the permittivity, and pydefect 0.10.1 for the correction", "known_error": "Hydrogen's levels were 0.07 eV from measured ones on average in eight semiconductors, though in wide gaps it came out deep where a shallow state is also seen; formation energies were 0.5 eV off for Schottky and Frenkel pairs, nearly all in halides, and a like calculation of neutral oxygen vacancies was 0.8 eV off."}, "notes": ["Charges from +1 to −1 were calculated, in a supercell of 60 atoms whose images lie 9.5 Å apart. There, at one mean-value k-point, away from Γ, VASP relaxed twelve defect structures with PBEsol, and then, with r²SCAN, the best at each charge that the defect held. A relaxation stops, often at its first step in the second functional, once it is predicted to gain under 4 meV more in the first or 8 meV in the second, and that gain is counted. One that runs out of steps may have up to 50 meV left. The size correction (after Kumagai and Oba) uses a static permittivity of 18 to 49 by axis.", "Only its likeliest places were calculated, so a lower one may have been missed. Only the nearest neighbours are listed, so longer bonds may be left out. In such a compound of Ti, HSE06's gap may be too wide as well as too narrow, and the levels' depths err with it. The edges' error also passes into the formation energies of charged states, and of those with a shallow or localised carrier.", "The remaining notes are on the crystal's structure and ground state.", "In a wide-gap oxide of Ti, V, Nb, Ta, Mo or W, the gap in r²SCAN is typically 0 to 15% below the measured edge of absorption, by our tests."], "values": {"host_band_gap_eV": 5.13, "stable_charges": [1, -1], "transition_levels": [{"charges": "+1/-1", "above_valence_band_eV": 4.0, "below_conduction_band_eV": 1.13}], "formation_energy_with_fermi_level_at_valence_band_top_eV": {"+1": -1.76, "-1": 6.24}, "formation_energy_with_fermi_level_in_mid_gap_eV": 0.81, "growth_for_these_energies": {"favours_the_defect": "most", "chemical_potentials_from_elements_at_0_K_eV": {"H": -0.71}, "in_equilibrium_with": ["H₂ gas at 1000 K and 1 bar"]}}, "structure": {"cell": {"a": 5.041, "c": 10.462}, "sites": [["Zr", "2a", 0, 0, 0], ["Zr", "4d", 0, 0.5, 0.25], ["Ti", "2b", 0, 0, 0.5], ["O", "8i", 0.2073, 0.2073, 0.1572], ["O", "8i", 0.2222, 0.2222, 0.4085]], "relaxed_in": "r²SCAN", "starting_structure": "a calculated one from the Materials Project"}, "ground_state": {"method": "r²SCAN", "program": "our DFT code", "energy_above_hull_meV_per_atom": 22, "magnetic_order": "none"}, "notes_on_the_results": {"notes": ["Aligned by the mean electrostatic potential, HSE06's valence-band top lies 0.69 eV below r²SCAN's, and its conduction-band bottom 0.59 eV above r²SCAN's, whose gap is 3.85 eV with the supercell's settings. Unless it is said below, a deep level stays put while those edges move, so its depth changes by that edge's shift.", "The level (+1/−1) takes more than one electron at once (negative U), and there the charge 0 lies 0.20 eV higher with its electron self-trapped (and its self-interaction taken out).", "At a charge of +1, it has 1 O at 0.99 Å. At a charge of −1, it has 2 Zr at 1.97 Å and 6 O at 2.13 to 2.29 Å.", "The following capture's numbers are only for information, and aren't settled, since one of its two states is never stable. At a charge of 0 the defect can capture a hole from the valence-band top, which frees 4.20 eV. The atoms then move, by 1.7 amu^½ Å in mass-weighted distance, and give 0.91 eV to phonons, so the emission peaks at 3.29 eV. Of that relaxation, 0.31 eV is the correction for the cell's size, mostly for the ions' polarisation beyond it. The motion and its forces are only those within the cell. By the forces that set off that motion, the phonons' mean energy is 73 meV, and so the Huang–Rhys factor is 12. That makes the band 0.61 eV wide at half its height in the cold, and 0.64 eV at 300 K. The two states' parabolas cross 3.0 eV up, which is the classical barrier to capture without light. Any error in HSE06's gap passes into these energies. This capture is at the level (+1/0), 4.20 eV above the valence-band top and 0.93 eV below the conduction-band bottom. That isn't among the levels above, since the state at a charge of 0 misses being stable by 0.20 eV where it comes nearest. In that state the electron traps itself. 87% of its orbital is on one Ti. The Ti's 8 bonds to O, of 1.85 to 2.78 Å, change by between −0.07 and +0.11 Å.", "With the Fermi level at the valence-band top, the formation energy is 2.44 eV at a charge of 0. By these runs that charge is never stable.", "H₂ is taken as no richer than at 1000 K and 1 bar, and all else is at 0 K. Steam and hydrogen's other gaseous compounds are counted only as solids at 0 K, so in a crystal that hydrogen reduces easily the true formation energy is higher. With the Fermi level less than 1.76 eV above the valence-band top its energy is below zero, so it would form until it had pushed the Fermi level back."]}, "run_times": {"this_property": ["Our DFT code, r²SCAN single point (12 atoms, 75 k-points): 4 s on 4 vCPUs (AMD EPYC 9R45).", "Our DFT code, HSE06 single point with band energies (12 atoms, 75 k-points, bands at 6 k-points): 58 s on 16 vCPUs (AMD EPYC).", "Our DFT code, r²SCAN single point with band energies (12 atoms, 147 k-points, bands at 4 k-points): 7 s on 4 vCPUs (AMD EPYC).", "Our DFT code, r²SCAN DFPT Γ-point phonons, permittivity and Born charges with their ground state (12 atoms, 75 k-points, further k-points of its own for the field's response): 16 s on 16 vCPUs (Intel Xeon).", "pydefect, finite-size charge corrections, 18 runs: 2 to 3 s each on 4 vCPUs (AMD EPYC), summing to 46 s.", "Its runs, timed or not, include those on the perfect crystal, and any on an element, but not those behind its hull of competing phases."]}}